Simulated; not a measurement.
{"formula": "Rb2HfBr4F2", "space_group": "C2/m", "property": "refractive index and optical absorption", "method": {"name": "r²SCAN+rVV10 by independent particles, moved to HSE06's gap, without excitons, local fields, phonons or spin–orbit coupling", "program": "dft", "known_error": "In our tests on 54 crystals with direct gaps over 1.2 eV, it missed the refractive index measured below the gap by 3% on average, while Abbe numbers were about a quarter too high, and absorption near the edge was often only half the measured."}, "notes": ["The onsets rest on HSE06's gap, which is too narrow in such halides, and leave out excitons, which lower a real edge and so take back part of that error. In our tests on five, that gap lay from 1.5 eV under the measured edge of absorption to 0.3 above it.", "Coordinates of k are in the reciprocal axes of the conventional cell.", "The remaining notes are on the crystal's structure and ground state.", "The gap of a halide in r²SCAN+rVV10 is typically 25 to 35% too narrow, by our tests."], "values": {"refractive_index_at_long_wavelengths": 1.76, "electronic_permittivity": 3.1, "refractive_index_at_589_nm": 1.8, "refractive_index_at_589_nm_by_polarisation": {"at 51° from c": 1.69, "at 38° from a": 1.84, "along b": 1.85}, "birefringence_at_long_wavelengths": 0.142, "birefringence_at_589_nm": 0.164, "abbe_number": 31, "onset_of_direct_absorption_at_1_per_μm_eV": 4.83, "onset_above_band_gap_eV": 0.4, "onset_of_direct_absorption_at_10_per_μm_eV": 4.96, "direct_absorption_at_589_nm_per_μm": 0, "efficiency_of_an_ideal_solar_cell_0.5_μm_thick_by_direct_absorption_percent": 0.0}, "structure": {"cell": {"a": 11.703, "b": 7.529, "c": 5.843, "beta": 102.88}, "sites": [["Rb", "4i", 0.3283, 0, 0.6674], ["Hf", "2a", 0, 0, 0], ["Br", "8j", 0.0999, 0.2502, 0.799], ["F", "4i", 0.1366, 0, 0.267]], "relaxed_in": "r²SCAN+rVV10", "starting_structure": "a calculated one from the Alexandria database"}, "ground_state": {"method": "r²SCAN+rVV10", "program": "dft", "energy_above_hull_meV_per_atom": 52, "magnetic_order": "none"}, "notes_on_the_results": {"notes": ["Every transition is moved up by 0.82 eV, which makes the least direct gap 4.55 eV, as in HSE06. The band gap in HSE06 is 4.43 eV, and without phonons nothing is absorbed between the two.", "The transition across r²SCAN+rVV10's least direct gap, at the zone-boundary point k = (0, 0, 0.5), is weak: its Kane energy 2|p|²/m is 0.01 eV, as a mean over polarisations. The first transition at that point whose mean Kane energy is 1 eV or more lies 0.50 eV higher.", "Some polarisation reaches 1 per μm at 4.78 eV, and at 6.03 eV all of them do, a spread of 1.25 eV. The first polarisation lies along b and the last at 51° from a, 90° apart.", "Up to 12 eV, the mean ε₂, smoothed by 0.1 eV, has peaks of 1.7 at 5.1 eV, 2.1 at 5.6 eV, 3.4 at 7.6 eV and 6.4 at 9.2 eV."]}, "run_times": {"this_property": ["HSE06 single point with band energies (9 atoms, 30 k-points, bands at 5 k-points): 9 s on 16 vCPUs (Intel Xeon).", "r²SCAN+rVV10 single point with independent-particle optics (9 atoms, 64 k-points, 94 bands, k·p interpolation between the k-points): 66 s on 4 vCPUs (Intel Xeon).", "r²SCAN+rVV10 single point with independent-particle optics (9 atoms, 64 k-points, 1 k-point for the optics, 28 empty bands): 30 s on 4 vCPUs (Intel Xeon).", "Together these used 8.8 vCPU-minutes."]}}